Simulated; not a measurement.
{"formula": "ZrO2", "space_group": "Pnma", "property": "spin–orbit splittings at the band edges", "method": {"name": "r²SCAN with spin–orbit coupling", "program": "dft", "known_error": "In our tests on 11 semiconductors with no atom heavier than tellurium, r²SCAN's split-off energies were typically 5% under the measured ones (in Carrier and Wei, arXiv:cond-mat/0403409), while its gaps are usually too narrow, and its spin splittings have had only one test against measurement (Sakano et al., arXiv:1205.3005)."}, "notes": ["The bands, and so the gap, were made self-consistent with spin–orbit coupling, with no atom moved.", "The crystal has an inversion, which with time reversal keeps every level twofold, so no band's spins are split.", "Coordinates of k are in the reciprocal axes of the conventional cell.", "The remaining notes are on the crystal's structure and ground state.", "The gap in r²SCAN is typically 20 to 30% too narrow, by our tests."], "values": {"r²SCAN_gap_without_the_coupling_eV": 4.03, "r²SCAN_gap_with_the_coupling_eV": 4.01, "valence_top_at": "Γ", "conduction_bottom_at": "near k = (0.5, 0.32, 0)", "valence_spin_splitting_meV": 0, "valence_spin_splitting_coefficient_α_eV_Å": 0, "conduction_spin_splitting_meV": 0, "conduction_spin_splitting_coefficient_α_eV_Å": 0}, "measured": ["Measured on ZrO2 (P21/c): band gap 5.5 eV.", "Measured on ZrO2 (phase not stated): band gap 5.8 eV (indirect)."], "structure": {"cell": {"a": 10.404, "b": 3.487, "c": 3.771}, "sites": [["Zr", "4c", 0.1198, 0.25, 0.2513], ["O", "4c", 0.0275, 0.25, 0.7412], ["O", "4c", 0.2841, 0.25, 0.6131]], "relaxed_in": "r²SCAN", "starting_structure": "a calculated one from the Materials Project"}, "ground_state": {"method": "r²SCAN", "program": "dft", "energy_above_hull_meV_per_atom": 29, "magnetic_order": "none"}, "notes_on_the_results": {"notes": ["Without the coupling, neither edge is a threefold level that lies clear of the other bands, so no split-off energy is given.", "The remaining notes are on the crystal's structure and ground state.", "The crystal lies 29 meV per atom above another structure of this formula, a measured one (COD 2300296) in space group P2_1/c."]}, "run_times": {"this_property": ["r²SCAN+SOC single point with band energies (12 atoms, 72 k-points, with a search for the band edges over many further k-points): 19 s on 16 vCPUs (Intel Xeon)."]}}